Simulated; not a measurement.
{"formula": "MnFeSb", "space_group": "Pnma", "property": "electric field gradients and quadrupole couplings", "method": {"name": "r²SCAN", "program": "dft", "known_error": "In our tests on 74 crystals, none a known magnet or with a U, 83 quadrupole couplings lay typically 10% from the measured ones, but small ones can be far off, and in four salts with nearly degenerate d orbitals Fe's Mössbauer splittings were mostly 1.6 to 3 times too large."}, "notes": ["The gradients are for atoms at rest. Vzz is the tensor's principal value of largest size. A coupling is the size of eQVzz/h, for the isotope's tabulated quadrupole moment Q (Stone, IAEA, INDC(NDS)-0833, 2021).", "Spin–orbit coupling is left out, which can move the gradients at and beside Sb. In our tests it moved some heavy elements' by next to nothing, and Bi's in Bi₂Se₃ by over half.", "The remaining notes are on the crystal's structure and ground state.", "r²SCAN puts the magnetic metals Cr, Fe and Co too low in energy beside many of their compounds, so one that has been made can seem unstable, most of all where that element is among its competing phases.", "A non-collinear magnetic order, of which none was calculated, may be lower.", "r²SCAN can give a metal moments that are too large, or that the real one lacks, and can choose the wrong order.", "r²SCAN's large moments on Mn made several metals' volumes over 5% too large in our tests."], "caution": "Some of these results are doubtful; see the notes after them.", "values": {"sites": {"Mn": {"Vzz_1e21_V_per_m2": -5.61, "asymmetry": 0.03, "isotope": "55Mn", "quadrupole_coupling_size_MHz": 44.7, "highest_NQR_line_MHz": 13.4}, "Fe": {"Vzz_1e21_V_per_m2": -2.9, "asymmetry": 0.09}, "Sb": {"Vzz_1e21_V_per_m2": -5.29, "asymmetry": 0.66, "isotope": "121Sb", "quadrupole_coupling_size_MHz": 69.5, "highest_NQR_line_MHz": 19.4}}}, "structure": {"cell": {"a": 8.297, "b": 3.904, "c": 6.585}, "sites": [["Mn", "4c", 0.1057, 0.25, 0.1873], ["Fe", "4c", 0.4094, 0.25, 0.0026], ["Sb", "4c", 0.1475, 0.25, 0.7719]], "relaxed_in": "r²SCAN", "starting_structure": "a calculated one from the Alexandria database"}, "ground_state": {"method": "r²SCAN", "program": "dft", "energy_above_hull_meV_per_atom": 119, "magnetic_order": "ferrimagnetic"}, "notes_on_the_results": {"notes": ["By Löwdin's projections, Sb's p orbital along the axis of Vzz holds 1.36 electrons, and the two across it 1.34 each on average. These counts move charge from anions to cations, so they compare only between sites with like neighbours, and to about 0.03 electron. In our tests an imbalance of under 0.2 electron followed the gradient poorly.", "At Mn and Fe, a coarser mesh of k-points may change the gradient by up to a quarter, or by 0.04 × 10²¹ V/m² where it is small.", "The gradients are those of the magnetic state, whose order, uneven filling of the orbitals or slight distortion can give a site a gradient or an asymmetry that the structure's symmetry forbids. Where it makes a site's atoms differ, the largest is given. Vzz runs from −5.29 to +4.64 at Sb, from −5.61 to −5.07 at Mn and from −2.90 to +2.22 at Fe. An NQR line leaves out the hyperfine field of that order, which would split it.", "The remaining notes are on the crystal's structure and ground state.", "In its magnetic order, a distortion shifts atoms by up to 0.03 Å, which is averaged out in the structure that is given."]}, "run_times": {"this_property": ["r²SCAN single point with electric field gradients, 2 runs (12 atoms, spin-polarised): 90 s (420 k-points) and 2.9 min (864 k-points) on 16 vCPUs (Intel Xeon).", "r²SCAN single point (12 atoms, 420 k-points, spin-polarised): 1.7 min on 16 vCPUs (Intel Xeon).", "Together these used 97 vCPU-minutes."]}}